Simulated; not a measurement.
{"formula": "ZnInAsTe", "space_group": "R3m", "property": "core-level shift in X-ray photoemission", "of": {"line": "In 3d", "reference": "indium, in space group 139"}, "method": {"name": "r²SCAN without spin–orbit coupling, with a core electron taken out of one atom in a supercell of 64 atoms, and the valence electrons relaxed (ΔSCF). Our own script subtracts the reference crystal's result", "program": "VASP 6.6.1, with our DFT code and pydefect 0.10.1 for a charged supercell's images", "known_error": "In our tests on 31 lines of mostly covalent crystals with a gap and no oxygen or halogen, it missed the measured shifts by 0.3 eV on average, usually too high, and by about 0.9 in diamond, AlN and ZnS, while in ionic oxides most shifts were about 1 eV too high."}, "notes": ["The hole leaves the supercell charged. The screening part includes a correction of +0.16 eV for its periodic images, with the electrons' permittivity of 10.0 to 10.3 that our DFT code gives in r²SCAN.", "Counted from the valence band's top, as the known error's measurements of such crystals are too, a shift tells as much of that top as of the atom's charge. Counted from the Fermi level, as most spectra are, the line would lie higher by up to that top's real distance from the conduction band. The top is r²SCAN's, whose error differs between kinds of state, so a small shift between two crystals with unlike tops may be the functional's.", "If the valence band's top is mainly of the p states of Te, spin–orbit coupling would raise it, and the shift with it, by tenths of an eV.", "A positive shift is a higher binding energy than the reference's. The initial-state part is from the level's depth in the ground state, and the screening part is positive where the hole is screened less well than in the reference. Satellites, vibrations and surfaces are left out.", "The level's depth is from the crystal's own cell, and the screening part from two runs of the supercell with the same settings, with the hole and without. There the hole's atom is a species of its own, and the others may have softer PAW files.", "The reference was calculated at its measured structure.", "The remaining notes are on the crystal's structure and ground state.", "Without spin–orbit coupling, a narrow gap in r²SCAN+rVV10 of a compound of Sb, Te, Hg or Tl can be too wide as well as too narrow.", "With spin–orbit coupling a gap in r²SCAN+rVV10 is usually too narrow, so it needn't be nearer the real one than the gap without."], "values": {"binding_energy_from_the_valence_band_top_eV": 443.97, "binding_energy_shift_eV": 0.07, "initial_state_part_eV": -0.5, "screening_part_eV": 0.57, "counted_from": "the valence band's top", "reference_counted_from": "the Fermi level"}, "structure": {"cell": {"a": 4.303, "c": 21.095}, "sites": [["Zn", "3a", 0, 0, 0], ["In", "3a", 0, 0, 0.4875], ["As", "3a", 0, 0, 0.1149], ["Te", "3a", 0, 0, 0.6227]], "relaxed_in": "r²SCAN+rVV10", "starting_structure": "a calculated one, made by putting other elements into a structure from the Materials Project or the Crystallography Open Database and relaxing it with the learned potential PET-OMat"}, "ground_state": {"method": "r²SCAN+rVV10", "program": "our DFT code", "energy_above_hull_meV_per_atom": 10, "magnetic_order": "none"}, "run_times": {"this_property": ["Our DFT code, r²SCAN DFPT permittivity and Born charges with their ground state (4 atoms, 256 k-points, 256-point k-mesh for the density and further k-points of its own for the field's response): 95 s on 4 vCPUs (AMD EPYC).", "pydefect, image-charge correction: 2 s on 4 vCPUs (Intel Xeon).", "Its runs, timed or not, include those on its reference."]}}